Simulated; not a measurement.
{"formula": "Ge", "space_group": "Fd-3m", "property": "point defect", "of": {"defect": "In on Ge's site"}, "method": {"name": "HSE06 supercell at one k-point, with the atoms relaxed from where r²SCAN left them after a search in PBEsol, and corrected for its size, with r²SCAN's changes of energy in a larger supercell of 128 atoms", "program": "VASP 6.6.1, with our DFT code for the band gap and the permittivities, our DFT code for the step to the valence-band top, and pydefect 0.10.1 for the correction", "known_error": "Only two deep acceptors' levels were checked, which were 0.06 and 0.13 eV deeper than measured; those tests had no larger supercell and no relaxation in the hybrid. This method failed a later check on impurities in Ge, which was that check's only host with a gap under 1 eV. It missed 9 of 19 measured levels, and we allowed at most a fifth. With each missed one put at a band edge, it was off by 31% of the gap on average, and a guess of mid-gap by 24%. That leaves out 11 more, which it hadn't settled or hadn't been run for. Any check of this hybrid's levels against measurement, here or in the notes, used r²SCAN's step from the supercell's highest filled level to the valence-band top. None was repeated with the hybrid's own step, which is used here. That step is calculated in our DFT code, and is taken to be the same in VASP."}, "notes": ["Only the nearest neighbours are listed, so longer bonds may be left out."], "caution": "Some of these results are doubtful; see the notes after them.", "values": {"host_band_gap_eV": 0.77, "stable_charges": [0, -1], "transition_levels": [{"charges": "0/-1", "above_valence_band_eV": null, "below_conduction_band_eV": null}]}, "structure": {"origin_choice": 2, "cell": {"a": 5.673}, "sites": [["Ge", "8a", 0.125, 0.125, 0.125]], "relaxed_in": "r²SCAN", "starting_structure": "a measured one from the Crystallography Open Database"}, "ground_state": {"method": "r²SCAN", "program": "our DFT code", "energy_above_hull_meV_per_atom": 0, "magnetic_order": "none"}, "notes_on_the_results": {"notes": ["Charges from +1 to −1 were calculated, in a supercell of 54 atoms whose images lie 12.0 Å apart. There, at one mean-value k-point, away from Γ, VASP relaxed six defect structures with PBEsol, and then, with r²SCAN, the best at each charge that the defect held. A relaxation stops, often at its first step in the second functional, once it is predicted to gain under 4 meV more in the first or 8 meV in the second, and that gain is counted. One that runs out of steps may have up to 50 meV left. The size correction (after Kumagai and Oba) uses a static permittivity of 17.5. Across a direct gap of only 0.37 eV that permittivity may be too large, and so the correction too small.", "VASP then relaxed the perfect cell and two of the defect's structures in HSE06, on the same lattice. The perfect cell's atoms hardly moved. The valence-band top is the perfect cell's highest level, moved by HSE06's own step from its k-point to the true top, and the gap of 0.8 eV is HSE06's by our DFT code. The step from the perfect cell's highest filled level to the valence-band top is 0.30 eV, by two HSE06 runs in our DFT code on r²SCAN's structures: the perfect supercell at its one k-point, and the crystal's own cell on a k-mesh. Having only one k-point shifts that level, usually downwards through the exact exchange, and counting the step from it cancels that error.", "A carrier is widely spread in the hybrid. In so small a cell its exchange with itself and the size correction then make its level too deep, so that isn't settled. In our tests such acceptors came out 0.15 to 0.35 eV deeper than measured.", "With r²SCAN, VASP also relaxed the states that are stable or nearly so in a larger supercell, of 128 atoms whose images lie 16.0 Å apart, and corrected them likewise. That changed their energies by −0.04 eV at 0 and −0.07 eV at −1. HSE06 wasn't run in that cell, and its energies at those charges are given the same changes.", "As the Fermi level rises through the gap, the defect's charge goes from 0 to −1. (0/−1) isn't settled, and came out 0.10 eV above the valence-band top and 0.67 eV below the conduction-band bottom. No positive state was found to be stable in the gap.", "Counting from the valence-band top, the study from r²SCAN's energies, in the same gap, has (0/−1) at 0.06 eV.", "At a charge of −1, it has 4 Ge at 2.54 Å, where Ge had 4 Ge at 2.46 Å. At a charge of 0, with one unpaired electron and 38% of the atoms' spin on five Ge and one In, it has 4 Ge at 2.53 to 2.56 Å, where Ge had 4 Ge at 2.46 Å.", "The defect's own relaxation in HSE06 gained 0.00 eV at 0 and 0.00 eV at −1. At a charge of 0 a carrier has a wide orbital, which in so small a cell gains up to 0.11 eV too much by exchange with itself, so it may be bound that much less.", "The remaining notes are on the crystal's structure and ground state.", "In r²SCAN, a gap as narrow as this crystal's is often half the real one, or less."]}, "run_times": {"this_property": ["Our DFT code, r²SCAN single point (2 atoms, 6×6×6 k-mesh): 4 s on 4 vCPUs (Intel Xeon).", "Our DFT code, HSE06 single point with band energies (2 atoms, 7×7×7 k-mesh, bands at 3 k-points): 10 s on 16 vCPUs (AMD EPYC).", "Our DFT code, r²SCAN single point with band energies (2 atoms, 7×7×7 k-mesh, bands at 4 k-points): 5 s on 4 vCPUs (Intel Xeon).", "Our DFT code, r²SCAN DFPT Γ-point phonons, permittivity and Born charges with their ground state (2 atoms, 9×9×9 k-mesh, 9×9×9 k-mesh for the density and further k-points of its own for the field's response): 20 s on 4 vCPUs (Intel Xeon).", "pydefect, finite-size charge corrections, 8 runs: 2 to 3 s each on 4 vCPUs (AMD EPYC), summing to 19 s.", "Our DFT code, HSE06 single point of the perfect supercell for the step to the valence-band top (54 atoms, 1 k-point): 22 s on 16 vCPUs (Intel Xeon).", "Our DFT code, HSE06 single point with band edges for the step to the valence-band top (2 atoms, 576 k-points): 7 s on 16 vCPUs (Intel Xeon).", "Its runs, timed or not, include those on the perfect crystal, and the semilocal search for the defect's structures."]}}